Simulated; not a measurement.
{"formula": "BiF5", "space_group": "I4/m", "property": "surface energy and band edges", "of": {"face": "(1 1 0)", "termination": "F, with F at 0.91 Å and BiF at 1.77 Å beneath it as cut"}, "method": {"name": "r²SCAN+rVV10 on a slab, with HSE06 for the band edges that are marked so", "program": "dft", "known_error": "In our tests on ten faces, ionisation energies were on average 0.4 eV off in HSE06 and 0.8 in r²SCAN, and up to 1.1 and 1.7 too low (MgO), and seven faces' affinities 0.3 and 0.4 eV off on average, and up to 0.9 and 1.2; the surface energy is untested."}, "notes": ["Layers, chains or molecules can stay where the learned potential left them, with forces under the limit, so the outer atoms' moves are unsure.", "The cut breaks no bond between nearest neighbours.", "The slab is bare and stoichiometric. A learned potential (PET-OMat) chose its cut and starting positions, from which r²SCAN+rVV10 relaxed it, with its middle held. A reconstruction may have been missed.", "The remaining notes are on the crystal's structure and ground state.", "The gap of a halide in r²SCAN+rVV10 is typically 25 to 35% too narrow, by our tests."], "caution": "The crystal's structure or ground state is in some doubt; see the notes after the results.", "values": {"surface_energy_J_per_m2": 0.15, "ionisation_energy_eV": 11.07, "electron_affinity_eV": 8.33, "ionisation_energy_hse06_eV": 12.24, "electron_affinity_hse06_eV": 8.13, "gap_at_face_eV": 2.74, "tensile_surface_stress_averaged_over_directions_N_per_m": -0.1, "outer_atoms_move_out_from_slab_middle_A": {"F": -0.01}}, "structure": {"cell": {"a": 6.29, "c": 4.26}, "sites": [["Bi", "2a", 0, 0, 0], ["F", "2b", 0, 0, 0.5], ["F", "8h", 0.1019, 0.2955, 0]], "relaxed_in": "r²SCAN+rVV10", "starting_structure": "a measured one from the Crystallography Open Database", "slab": {"atoms": 30, "thickness_A": 22.2, "surface_cell": {"a": 4.26, "b": 4.93, "gamma": 64.4}}}, "ground_state": {"method": "r²SCAN+rVV10", "program": "dft", "energy_above_hull_meV_per_atom": 0, "magnetic_order": "none"}, "notes_on_the_results": {"notes": ["The values leave out spin–orbit coupling, which takes the crystal's gap from 2.74 to 2.78 eV, and can move both band edges.", "The remaining notes are on the crystal's structure and ground state.", "Its volume ends 8% smaller than in the measured structure from which it began. The calculation leaves out thermal and zero-point expansion.", "Learned potentials relaxed some other structures of this formula and put them higher, and DFT didn't calculate them, so one may still be lower."]}, "run_times": {"this_property": ["The learned potential PET-OMat, first guess at the structure, which DFT may not use (6 atoms): 8 s on 4 vCPUs (Intel Xeon).", "The learned potential PET-OMat, screening and relaxations of candidate slabs, 3 runs (at most 128 atoms): from 57 s (1 face) to 4.8 min (14 faces) on 16 vCPUs, summing to 7.9 min.", "r²SCAN+rVV10 relaxation in a fixed cell, 6 runs (cell with vacuum): from 8 s (18 atoms, 16 k-points, 4 steps) to 49 s (72 atoms, 8 k-points, 5 steps) on 16 vCPUs (AMD EPYC), summing to 2.3 min.", "r²SCAN+rVV10 single point, 7 runs: from 7 s (6 atoms, 150 k-points) to 28 s (48 atoms, 3 k-points, cell with vacuum) on 4 vCPUs (AMD EPYC), summing to 92 s.", "r²SCAN+rVV10 single point, 5 runs (cell with vacuum): from 10 s (30 atoms, 25 k-points) to 19 s (72 atoms, 10 k-points) on 16 vCPUs (AMD EPYC), summing to 74 s.", "r²SCAN+rVV10 single point with band energies, 3 runs (cell with vacuum): from 22 s (30 atoms, 25 k-points, bands at 43 k-points) to 62 s (72 atoms, 10 k-points, bands at 21 k-points) on 16 vCPUs (AMD EPYC), summing to 1.9 min.", "r²SCAN+rVV10 single point with band energies, 2 runs (6 atoms, bands at 1 k-point): 5 s (6×6×6 k-mesh) and 5 s (5×5×5 k-mesh) on 4 vCPUs (AMD EPYC).", "HSE06 single point with band energies (6 atoms, 6×6×6 k-mesh, bands at 1 k-point): 11 s on 16 vCPUs (AMD EPYC).", "HSE06 single point, 3 runs (cell with vacuum): from 32 s (18 atoms, 9 k-points) to 5.4 min (48 atoms, 3 k-points) on 16 vCPUs (AMD EPYC), summing to 7.7 min.", "Together these used 5.8 vCPU-hours.", "These runs were for 3 cuts of its faces together."]}}